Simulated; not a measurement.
{"material": "amorphous SiO₂/largely crystalline HfO₂ with an oxide layer of 75% Y and 25% Nb", "family": "dipole layers between amorphous silica and largely crystalline hafnia", "design": {"dopant": "Nb", "codopant": "Y", "share": 75}, "added_cations_1e14_per_cm2": {"Nb": 1.81, "Y": 5.44}, "method": "Learned potentials made this structure. NEP89 quenched the two films, and PET-MAD relaxed them, and then, with every mass set to 25 u, melted the middle of the stack at 5000 K, held it at 3200 K for 4.5 ps, cooled it to 1400 K in 9 ps and then to 100 K, and relaxed it. r²SCAN at 500 eV (PAW, Γ point, dipole correction) then relaxed it for up to 12 steps, towards 0.12 eV/Å. Atoms tagged 0 stayed where the potentials put them, and those tagged 2 moved as one body. The undoped stacks' and crystalline oxides' values were calculated beforehand in the DFT code, with the same PAW files. A threshold shift is the vacuum step of a blank, which is the same stack with a layer of HfO₂, less this stack's.", "check_against_measurements": "This method missed its check: for six elements, differences between mean shifts were 0.32 V off, where 0.25 was allowed and predicting no change gives 0.44. That supports a large change's direction, and not its size. The other quantities are unchecked. No measured shift was compared for Nb. Measured with Y alone, in other stacks: −0.14 V for 0.1 nm of its oxide, and −0.22 V for 0.7 nm (Zheng et al., IEEE Transactions on Electron Devices, 2022).", "limits": "There is no silicon channel, gate metal or fixed charge, and the layer was put at the interface by hand. The potentials have no explicit long-range electrostatics. PET-MAD's energies favour large dipoles more than r²SCAN's do, so it probably exaggerates differences between layers. The slab's free faces can set its gap. The melt's height is fixed by an assumed volume for each oxide, which the added thickness mostly repeats.", "note": "This is one small glass. Its step scatters from glass to glass by 0.6 to 1.2 V, depending on the layer, so only the mean of many is a prediction. A state's shares are as the DFT code divides it among the atoms, and another division would give other shares.", "zero_of_the_shifts": "The blank only adds HfO₂ to HfO₂, which should shift nothing, yet its vacuum step lies 0.26 ± 0.05 V from that of the stack with no layer, for an unknown cause. So the zero of these shifts is unsure by about that much, and those from the blank were mostly more negative than the measured ones.", "threshold_shift_of_all_cells_V": {"mean": -0.374, "standard_error": 0.071, "cells": 128, "mean_from_the_stack_with_no_layer": -0.109}, "r2SCAN": {"vacuum_step_hafnia_less_silica_eV": -0.322, "slab_gap_eV": 3.728, "highest_filled_state_shares": {"O": 0.95, "Si": 0.0, "Hf": 0.05, "Y": 0.0, "Nb": 0.0}, "lowest_empty_state_shares": {"O": 0.39, "Si": 0.0, "Hf": 0.06, "Y": 0.15, "Nb": 0.4}, "threshold_shift_V": -1.338, "largest_force_left_eV_per_angstrom": 0.106, "dopants": {"Nb": {"effective_coordination_number": 4.07, "oxygen_bond_angstrom": 1.881, "share_of_its_oxygens_on_Si": 0.0, "share_of_its_oxygens_on_Hf": 0.44}, "Y": {"effective_coordination_number": 4.97, "oxygen_bond_angstrom": 2.228, "share_of_its_oxygens_on_Si": 0.2, "share_of_its_oxygens_on_Hf": 0.52}}, "Si_O_Si_bridges": 46, "oxygens_on_one_Si": 4, "O_O_bonds": 0}, "structure_from_the_learned_potentials": {"cell_angstrom": [10.5, 10.5, 29.0], "elements": "O O O O O O Si O O O O Si O Si O O O O O O Si Si O O O Si O O Si Si O O Si O O O Si Si O O O Si O Si O Si O O O O O Si Si Si O O Si Si O Si O Si O Si O O O Si O O O Si O Hf Hf O O Hf O Hf Hf O O Hf O O Hf O O O O O Hf Hf Hf O O O O O O Hf O Hf O O O Hf O Hf O Hf Hf Hf O O Hf O O O O O O Hf O O O O O O O O Hf O O O Hf Hf O O Hf Hf O O O O O O Y O O Y O O Y O Y O O Nb O O Y Y Nb O", "tags": "0111001010010010101010111001010000101100101101000110011100100100110111011222112211222222211111112221222212221112211111212111122211211221212221111111111111111111111111", "positions_angstrom": [[5.513, 0.102, 5.327], [9.584, 0.566, 9.492], [10.28, 6.348, 11.905], [6.244, 6.706, 9.937], [1.048, 9.253, 6.091], [4.401, 6.578, 8.216], [4.313, 3.686, 9.437], [0.268, 1.223, 5.286], [6.07, 9.277, 12.145], [9.171, 1.807, 7.272], [7.974, 6.078, 5.158], [6.685, 7.833, 12.648], [6.774, 4.021, 6.136], [9.333, 6.546, 7.9], [8.299, 10.461, 11.738], [2.059, 8.61, 8.405], [9.996, 8.736, 10.655], [5.366, 3.629, 8.218], [9.305, 6.545, 9.505], [2.837, 3.448, 8.778], [5.188, 7.626, 9.117], [8.251, 4.642, 5.937], [4.301, 5.055, 10.386], [7.986, 7.47, 11.734], [7.932, 4.35, 13.758], [6.03, 10.327, 8.342], [4.247, 4.987, 6.174], [6.416, 0.137, 9.872], [10.263, 1.562, 8.425], [2.542, 8.603, 9.989], [8.074, 7.434, 7.345], [4.642, 2.486, 5.919], [9.298, 1.867, 5.652], [9.106, 3.44, 5.215], [0.205, 0.492, 11.855], [2.879, 0.58, 5.826], [6.698, 0.111, 11.469], [1.382, 5.991, 11.542], [4.71, 0.629, 7.801], [7.489, 8.835, 5.231], [0.639, 2.159, 18.153], [4.408, 0.924, 6.211], [1.93, 7.361, 10.861], [1.849, 0.81, 11.667], [7.22, 0.104, 7.288], [5.553, 2.922, 11.842], [5.75, 8.758, 8.104], [9.016, 5.047, 7.326], [2.831, 7.26, 6.27], [1.919, 2.243, 10.903], [2.294, 10.051, 10.73], [1.318, 0.357, 6.207], [1.547, 7.996, 6.997], [1.571, 3.377, 9.795], [4.675, 3.33, 13.086], [1.337, 4.83, 10.422], [7.268, 7.373, 5.912], [4.265, 6.544, 6.594], [5.618, 6.605, 12.389], [5.257, 3.793, 6.605], [1.049, 0.831, 7.744], [5.689, 5.635, 11.069], [5.643, 7.14, 5.951], [7.098, 10.354, 5.676], [4.7, 2.521, 10.492], [4.144, 8.395, 10.082], [0.276, 7.023, 7.28], [9.625, 10.279, 10.868], [6.485, 4.235, 11.354], [0.199, 2.957, 9.077], [8.124, 0.929, 5.014], [9.338, 7.275, 10.934], [3.904, 2.227, 18.222], [0.43, 1.855, 23.555], [0.43, 7.11, 23.553], [5.683, 3.008, 23.977], [2.104, 8.054, 16.523], [5.685, 3.378, 18.347], [9.184, 8.26, 23.978], [9.181, 9.695, 22.449], [0.477, 0.852, 19.775], [9.237, 9.96, 20.334], [2.175, 8.258, 23.979], [7.43, 7.111, 23.558], [7.43, 0.606, 21.969], [3.93, 0.606, 21.966], [2.18, 4.444, 22.456], [5.681, 8.259, 23.986], [9.181, 5.817, 23.927], [3.981, 7.406, 18.276], [5.612, 9.983, 20.34], [9.12, 7.193, 20.113], [2.217, 8.678, 18.601], [9.13, 8.66, 18.773], [5.591, 8.7, 18.73], [7.372, 7.364, 18.19], [7.434, 3.332, 22.162], [3.93, 5.857, 21.971], [0.433, 5.849, 21.974], [3.9, 9.92, 18.408], [0.432, 3.323, 22.164], [3.93, 7.108, 23.558], [5.677, 0.568, 23.923], [2.179, 9.693, 22.448], [5.754, 2.015, 19.922], [0.43, 8.573, 22.155], [2.183, 5.816, 23.928], [5.682, 4.448, 22.452], [5.956, 9.046, 16.588], [3.939, 0.884, 19.832], [0.379, 9.812, 15.037], [5.68, 9.696, 22.454], [9.184, 4.446, 22.455], [7.389, 5.972, 19.841], [7.315, 4.634, 18.356], [9.206, 4.727, 20.271], [2.208, 3.392, 18.607], [5.694, 7.216, 20.124], [2.178, 3.005, 23.985], [2.258, 4.673, 20.295], [3.931, 3.331, 22.167], [6.012, 3.285, 16.206], [7.431, 1.932, 17.939], [3.964, 6.03, 19.875], [5.609, 4.672, 20.264], [9.179, 0.565, 23.922], [3.931, 8.579, 22.169], [0.43, 0.599, 21.97], [3.957, 4.778, 18.22], [2.204, 2.002, 20.126], [7.429, 5.858, 21.974], [2.226, 1.096, 13.187], [6.993, 7.457, 16.083], [9.181, 3.007, 23.982], [5.678, 5.817, 23.926], [0.433, 9.871, 18.302], [7.431, 1.862, 23.551], [0.39, 6.05, 19.816], [7.43, 8.58, 22.167], [2.179, 0.563, 23.92], [3.929, 1.858, 23.552], [7.486, 0.943, 19.905], [2.162, 9.964, 20.277], [7.404, 9.915, 18.58], [0.186, 7.446, 18.114], [10.221, 6.916, 15.12], [8.84, 8.912, 16.615], [7.2, 7.954, 14.153], [10.047, 5.035, 14.048], [0.406, 3.112, 13.944], [5.589, 6.214, 15.902], [3.534, 6.088, 16.405], [6.371, 1.534, 12.145], [2.602, 4.339, 15.714], [10.368, 1.109, 14.008], [1.857, 5.4, 12.947], [2.651, 3.435, 13.828], [9.217, 1.942, 19.964], [2.125, 7.206, 19.966], [7.607, 3.327, 15.238], [8.272, 1.52, 14.936], [9.032, 4.085, 16.115], [7.411, 0.206, 16.544], [9.295, 3.485, 18.352], [0.251, 8.332, 16.105], [0.65, 4.778, 18.308]]}, "structure_after_r2SCAN": {"cell_angstrom": [10.5, 10.5, 29.0], "elements": "O O O O O O Si O O O O Si O Si O O O O O O Si Si O O O Si O O Si Si O O Si O O O Si Si O O O Si O Si O Si O O O O O Si Si Si O O Si Si O Si O Si O Si O O O Si O O O Si O Hf Hf O O Hf O Hf Hf O O Hf O O Hf O O O O O Hf Hf Hf O O O O O O Hf O Hf O O O Hf O Hf O Hf Hf Hf O O Hf O O O O O O Hf O O O O O O O O Hf O O O Hf Hf O O Hf Hf O O O O O O Y O O Y O O Y O Y O O Nb O O Y Y Nb O", "tags": "0111001010010010101010111001010000101100101101000110011100100100110111011222112211222222211111112221222212221112211111212111122211211221212221111111111111111111111111", "positions_angstrom": [[5.513, 0.102, 5.327], [9.609, 0.581, 9.512], [10.319, 6.361, 11.903], [6.265, 6.687, 9.904], [1.048, 9.253, 6.091], [4.401, 6.578, 8.216], [4.313, 3.685, 9.438], [0.268, 1.223, 5.286], [6.09, 9.266, 12.137], [9.171, 1.807, 7.272], [7.974, 6.078, 5.158], [6.732, 7.828, 12.625], [6.774, 4.021, 6.136], [9.333, 6.546, 7.9], [8.317, 10.449, 11.726], [2.059, 8.61, 8.405], [10.035, 8.739, 10.636], [5.366, 3.629, 8.218], [9.329, 6.535, 9.501], [2.837, 3.448, 8.778], [5.2, 7.62, 9.114], [8.251, 4.642, 5.937], [4.321, 5.054, 10.386], [8.008, 7.483, 11.675], [8.024, 4.399, 13.726], [6.03, 10.327, 8.342], [4.247, 4.987, 6.174], [6.428, 0.135, 9.865], [10.263, 1.562, 8.425], [2.561, 8.596, 9.985], [8.074, 7.434, 7.345], [4.642, 2.486, 5.919], [9.298, 1.867, 5.652], [9.106, 3.44, 5.215], [0.243, 0.469, 11.877], [2.879, 0.58, 5.826], [6.719, 0.098, 11.46], [1.417, 5.987, 11.546], [4.71, 0.629, 7.801], [7.489, 8.835, 5.231], [0.765, 2.183, 18.079], [4.408, 0.924, 6.211], [1.963, 7.346, 10.845], [1.883, 0.804, 11.658], [7.22, 0.104, 7.288], [5.583, 2.917, 11.823], [5.75, 8.758, 8.104], [9.016, 5.047, 7.326], [2.831, 7.26, 6.27], [1.894, 2.212, 10.856], [2.315, 10.041, 10.718], [1.318, 0.357, 6.207], [1.547, 7.996, 6.997], [1.564, 3.374, 9.785], [4.732, 3.351, 13.073], [1.342, 4.817, 10.434], [7.268, 7.373, 5.912], [4.265, 6.544, 6.594], [5.668, 6.597, 12.363], [5.257, 3.793, 6.605], [1.049, 0.831, 7.744], [5.726, 5.62, 11.05], [5.643, 7.14, 5.951], [7.098, 10.354, 5.676], [4.702, 2.519, 10.489], [4.164, 8.389, 10.082], [0.276, 7.023, 7.28], [9.659, 10.277, 10.882], [6.52, 4.217, 11.312], [0.197, 2.975, 9.045], [8.124, 0.929, 5.014], [9.382, 7.276, 10.924], [4.036, 2.275, 18.166], [0.561, 1.901, 23.493], [0.561, 7.156, 23.491], [5.814, 3.054, 23.915], [2.232, 8.074, 16.487], [5.805, 3.438, 18.314], [9.315, 8.306, 23.916], [9.312, 9.741, 22.387], [0.603, 0.889, 19.708], [9.373, 10.009, 20.261], [2.306, 8.304, 23.917], [7.561, 7.158, 23.496], [7.56, 0.652, 21.907], [4.06, 0.652, 21.904], [2.311, 4.49, 22.394], [5.812, 8.306, 23.924], [9.312, 5.864, 23.865], [4.111, 7.456, 18.232], [5.747, 10.035, 20.275], [9.24, 7.251, 20.073], [2.367, 8.735, 18.551], [9.244, 8.698, 18.716], [5.722, 8.739, 18.687], [7.507, 7.405, 18.144], [7.564, 3.378, 22.1], [4.061, 5.903, 21.909], [0.564, 5.895, 21.912], [4.038, 9.973, 18.351], [0.563, 3.369, 22.102], [4.06, 7.154, 23.496], [5.808, 0.614, 23.861], [2.31, 9.739, 22.386], [5.888, 2.066, 19.866], [0.561, 8.619, 22.093], [2.314, 5.862, 23.866], [5.813, 4.495, 22.39], [6.079, 9.061, 16.535], [4.068, 0.94, 19.775], [0.552, 9.9, 15.055], [5.811, 9.742, 22.392], [9.315, 4.492, 22.393], [7.523, 6.014, 19.789], [7.444, 4.68, 18.298], [9.331, 4.774, 20.203], [2.33, 3.436, 18.532], [5.826, 7.262, 20.074], [2.309, 3.051, 23.922], [2.392, 4.719, 20.229], [4.061, 3.377, 22.105], [6.098, 3.345, 16.15], [7.556, 1.978, 17.868], [4.083, 6.072, 19.824], [5.736, 4.716, 20.196], [9.31, 0.611, 23.86], [4.062, 8.626, 22.107], [0.56, 0.645, 21.908], [4.087, 4.827, 18.168], [2.322, 2.048, 20.054], [7.56, 5.904, 21.912], [2.31, 1.117, 13.152], [7.137, 7.487, 16.056], [9.312, 3.054, 23.92], [5.809, 5.864, 23.864], [0.567, 9.887, 18.223], [7.562, 1.908, 23.489], [0.507, 6.095, 19.754], [7.56, 8.626, 22.105], [2.31, 0.609, 23.858], [4.06, 1.904, 23.49], [7.618, 0.988, 19.848], [2.293, 10.014, 20.211], [7.526, 9.961, 18.519], [0.266, 7.46, 18.039], [10.351, 6.999, 15.05], [8.946, 8.964, 16.545], [7.29, 7.96, 14.11], [10.143, 5.065, 14.087], [0.515, 3.135, 13.979], [5.727, 6.255, 15.886], [3.666, 6.141, 16.374], [6.377, 1.518, 12.133], [2.688, 4.37, 15.758], [10.442, 1.144, 14.03], [1.918, 5.405, 12.942], [2.735, 3.447, 13.89], [9.348, 1.989, 19.904], [2.239, 7.252, 19.891], [7.697, 3.39, 15.217], [8.366, 1.578, 14.906], [9.132, 4.179, 16.071], [7.488, 0.25, 16.484], [9.423, 3.523, 18.298], [0.386, 8.391, 16.085], [0.772, 4.817, 18.252]]}, "run_times": ["melt and quench of 2 cells with the learned potential PET-MAD, 64 runs (166 atoms): 2,129 to 5,341 s each on 4 vCPUs (AMD EPYC, Intel Xeon).", "r²SCAN relaxation, 128 runs (166 atoms): 112 to 781 s each on 16 vCPUs (AMD EPYC, Intel Xeon).", "HSE06 single point, 4 runs (166 atoms): 390 to 720 s each on 16 vCPUs (AMD EPYC, Intel Xeon)."]}